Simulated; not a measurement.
{"formula": "Te", "space_group": "R-3", "property": "Bader charges", "method": {"name": "r²SCAN+rVV10, with Bader's analysis of the density", "program": "our DFT code", "known_error": "In our tests on over 100 crystals, our DFT code's and VASP's mean charges of an element differed by 0.01 e in the median, and by about 0.3 e at most, in perchlorates, where our DFT code's match a calculation with all the electrons."}, "notes": ["A Bader charge is not an oxidation state: in a salt it's usually smaller, and in an alloy it also counts how the atoms share the space.", "Our own script averages the atoms' charges, and gives any maximum of the density on a bond between two like atoms of a non-metal or metalloid to those atoms.", "The values leave out spin–orbit coupling.", "The remaining notes are on the crystal's structure and ground state.", "Without spin–orbit coupling, a narrow gap in r²SCAN+rVV10 of a compound of Sb, Te, Hg or Tl can be too wide as well as too narrow."], "structure": {"cell": {"a": 12.228, "c": 4.813}, "sites": [["Te", "18f", 0.0377, 0.2191, 0.1476]], "relaxed_in": "r²SCAN+rVV10", "starting_structure": "a calculated one from the Alexandria database"}, "values": {"mean_charges_e": {"Te": 0.0}, "mean_basin_volumes_Å3": {"Te": 34.6}}, "ground_state": {"method": "r²SCAN+rVV10", "program": "our DFT code", "energy_above_hull_meV_per_atom": 27, "magnetic_order": "none"}, "notes_on_the_results": {"notes": ["The remaining notes are on the crystal's structure and ground state.", "The crystal lies 27 meV per atom above another structure of this formula, a measured one (COD 9008580) in space group P3_221, whose strongest bonds, judged by their lengths, form chains."]}, "run_times": {"this_property": ["Our DFT code, r²SCAN+rVV10 single point with Bader charges (6 atoms, 200 k-points): 16 s on 4 vCPUs (AMD EPYC)."]}}